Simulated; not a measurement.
{"formula": "Bi5O7Br", "space_group": "Cmce", "property": "relaxed structure and formation energy", "method": {"name": "r²SCAN+rVV10", "program": "dft", "known_error": "On layered crystals in our tests, it missed measured formation enthalpies by 0.08 eV per atom and volumes by 1.9% on average. Its competing phases and elements may have used any of our builds. Put on one zero, their energies agreed within 0.13 meV per atom in nine of ten, but about one magnetic run in fifty ended in another state."}, "notes": ["The values with spin–orbit coupling rest on a further run, with no atom moved. All the others leave it out. In our tests on four compounds of Pb, formation energies lay 0.12 eV per atom below measured enthalpies on average without the coupling, and 0.03 below with it.", "The hull is built from a list of measured and predicted phases of these elements, in the same method. Most of those were relaxed by a learned potential and then loosely by DFT, which in a few left the potential's cell as it was.", "Without spin–orbit coupling, which lowers free atoms of Tl, Pb, Bi and Po, the cohesive energy is too high.", "A label such as Bi1 counts that element's sites, in the structure's order.", "The formation energy is relative to rhombohedral Bi, O₂ molecules and solid Br₂.", "Without spin–orbit coupling, a wide gap in r²SCAN+rVV10 of an oxide of Bi is typically within about 10% of the measured edge of absorption.", "With spin–orbit coupling a gap in r²SCAN+rVV10 is usually too narrow, so it needn't be nearer the real one than the gap without."], "caution": "Some of these results are doubtful; see the notes after them.", "values": {"formation_energy_eV_per_atom": -1.349, "energy_above_hull_meV_per_atom": 1, "cohesive_energy_eV_per_atom": 3.98, "band_gap_eV": 3.31, "gap_is_direct": true, "least_direct_gap_eV": 3.31, "density_g_per_cm3": 8.45, "volume_Å3_per_atom": 18.71, "magnetic_order": "none", "formation_energy_with_spin_orbit_eV_per_atom": -1.186, "band_gap_with_spin_orbit_eV": 2.95, "least_direct_gap_with_spin_orbit_eV": 3.02, "dimensions_of_bonding": 3, "is_polar": false, "nearest_neighbours_Å": {"Bi–O": 2.1, "Bi–Br": 3.4}, "neighbours": {"Bi1": "4 O (2 at 2.18 and 2 at 2.21 Å), 2 Br at 3.40 and 3.64 Å and 2 Bi at 3.53 Å [2 more O at 3.20 Å]", "Bi2": "4 O (3 at 2.10 to 2.13 and 1 at 2.67 Å) and 1 Br at 3.58 Å [BiO₃ trigonal pyramid; 1 more O at 3.32 Å]", "Bi3": "6 O at 2.16 to 2.56 Å and 1 Br at 3.51 Å [2 more O at 3.19 to 3.24 Å]", "O1": "4 Bi (2 at 2.16 and 2 at 2.40 Å)", "O2": "4 Bi at 2.18 to 2.56 Å", "O3": "3 Bi (1 at 2.10, 1 at 2.34 and 1 at 2.46 Å)", "O4": "3 Bi (1 at 2.12, 1 at 2.13 and 1 at 2.67 Å, the nearest two 123° apart)", "Br": "6 Bi at 3.40 to 3.64 Å"}, "lowest_mixture_of_other_formulas": [{"formula": "Bi3O4Br", "space_group": "P4/mmm", "share_of_atoms": 0.615, "formation_energy_eV_per_atom": -1.353, "structure_is_from": "the Materials Project"}, {"formula": "Bi2O3", "space_group": "P2_1/c", "share_of_atoms": 0.385, "formation_energy_eV_per_atom": -1.346, "structure_is_from": "the Materials Project"}], "energy_above_that_mixture_meV_per_atom": 1}, "measured": ["Measured at an unlisted temperature: a = 16.087 Å, b = 5.296 Å and c = 23.022 Å (Keller and Krämer, Acta Crystallographica C, 2007; COD 2016340). The relaxed volume is 0.8% smaller. In the measured cell, the relaxed fractional coordinates put every atom within 0.09 Å of its measured place.", "Measured: volume 18.86 Å³/atom (293 K, diffraction)."], "structure": {"cell": {"a": 16.069, "b": 5.283, "c": 22.917}, "sites": [["Bi", "8f", 0, 0.2145, 0.199], ["Bi", "16g", 0.1678, 0.228, 0.5599], ["Bi", "16g", 0.1747, 0.1997, 0.3108], ["O", "8e", 0.25, 0.4887, 0.25], ["O", "16g", 0.0811, 0.0253, 0.7461], ["O", "16g", 0.1851, 0.2106, 0.6508], ["O", "16g", 0.2061, 0.1556, 0.4479], ["Br", "8f", 0, 0.1854, 0.4025]], "relaxed_in": "r²SCAN+rVV10", "before_relaxation": {"source": "a measured one from the Crystallography Open Database", "space_group": "Cmce", "cell": {"a": 16.087, "b": 5.296, "c": 23.022}, "sites": [["Bi", "8f", 0, 0.2199, 0.1992], ["Bi", "16g", 0.1685, 0.2296, 0.5611], ["Bi", "16g", 0.1745, 0.2033, 0.3105], ["O", "8e", 0.25, 0.494, 0.25], ["O", "16g", 0.0814, 0.02, 0.7459], ["O", "16g", 0.1822, 0.215, 0.6505], ["O", "16g", 0.2073, 0.152, 0.4477], ["Br", "8f", 0, 0.198, 0.4002]]}}, "notes_on_the_results": {"notes": ["DFT reaches this structure both by itself and after a learned potential has taken the relaxation's first steps. No distortion of lower symmetry was looked for, except any that an order of spins or orbitals brings, so the crystal may be unstable against one.", "Through its 4 O and 2 Br, Bi1 shares edges with 8 Bi, and corners with 6 Bi (Bi–Br–Bi 74 to 129°). Through its 4 O and 1 Br, Bi2 shares edges with 3 Bi, and corners with 7 Bi (Bi–O/Br–Bi 74 to 140°). Through its 6 O and 1 Br, Bi3 shares edges with 9 Bi, and corners with 3 Bi.", "The strongest bonds, judged by their lengths, form a three-dimensional network, which would be layers without the Bi–O bonds of 2.67 Å or more.", "The Bi₃O₄Br in the mixture lies 11 meV per atom below a measured form, which is in space group Pnna (COD 1529574).", "Learned potentials relaxed some other structures of this formula and put them higher, and DFT didn't calculate them, so one may still be lower. The nearest is in space group C2/m, and is estimated to lie about 15 meV per atom higher.", "The relaxed crystal is itself among the listed phases, one from the Materials Project, and the Materials Project or the COD lists a sample in its space group.", "No moments survive from a start with parallel spins.", "The band gap is direct, at a point near k = (1, 0.43, 0). Here k is in the reciprocal axes of the conventional cell.", "Its band edges weren't searched for again with spin–orbit coupling, so its gap with that may be too wide."]}, "run_times": {"relaxation_and_ground_state": ["The learned potential PET-MAD, first guess at the structure, which DFT may not use (52 atoms): 13 s on 4 vCPUs (AMD EPYC).", "r²SCAN+rVV10 single point, 3 runs (52 atoms, 12 k-points): from 11 s to 37 s (spin-polarised) on 16 vCPUs (AMD EPYC), summing to 66 s.", "r²SCAN+rVV10 relaxation, 4 runs (52 atoms): from 21 s (12 k-points, 6 steps) to 32 s (12 k-points, 10 steps) on 16 vCPUs (AMD EPYC), summing to 1.7 min.", "r²SCAN+rVV10 single point with band energies, 3 runs (52 atoms, 12 k-points): from 35 s (bands at 40 k-points) to 58 s (bands at 34 k-points) on 16 vCPUs, summing to 2.1 min.", "r²SCAN+rVV10+SOC single point with band energies (52 atoms, 12 k-points, bands at 11 k-points): 79 s on 16 vCPUs (AMD EPYC).", "Together these used 1.7 vCPU-hours."]}}